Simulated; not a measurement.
{"formula": "Rb2PuBr4F2", "space_group": "C2/m", "property": "magnetic ground state among collinear orders", "method": {"name": "r²SCAN+rVV10", "program": "dft", "known_error": "On compounds of Ce, Yb and the actinides in our tests, it told rightly whether a magnet has a net moment or is an antiferromagnet in 29 of 41, and gave moments to 30 of 43 that have no magnetic order."}, "notes": ["The moments are spins alone, and a site's is that within a sphere whose radius is about 0.4 of its atom's shortest bond.", "The values with spin–orbit coupling rest on a further run, with no atom moved and the spins started along c. All the others leave it out. A small change in an actinide's spin doesn't show that the coupling matters little.", "A partly filled 5f shell has several states in r²SCAN, and a calculation can end in one that is up to 0.1 eV per atom above the lowest, with another gap and another ranking of the magnetic orders.", "The moments on plutonium are the spins alone, without the orbital moment, which opposes the spin and is usually as large or larger. The real moments on plutonium, and their order, may be quite different, or they may vanish.", "r²SCAN puts the filled 5f levels of plutonium too high and the empty ones too low, so the real gap may be much wider than r²SCAN's, as it was by 1.5 to 2 eV in our tests of three dioxides."], "caution": "Some of these results are doubtful; see the notes after them.", "values": {"magnetic_order": "ferromagnetic", "kind_of_order_is_decided_in_this_method": false, "net_moment_μB_per_formula_unit": 4.0, "magnetisation_T": 0.18, "site_moments_μB": {"Pu": 3.48}, "with_spin_orbit": {"sizes_of_spin_moments_μB": {"Pu": 3.28}, "net_spin_moment_μB_per_formula_unit": 3.85}, "without_it_on_the_same_k_points": {"sizes_of_spin_moments_μB": {"Pu": 3.48}, "net_spin_moment_μB_per_formula_unit": 4.0}}, "structure": {"cell": {"a": 11.766, "b": 7.919, "c": 5.824, "beta": 101.33}, "sites": [["Rb", "4i", 0.3311, 0, 0.6753], ["Pu", "2a", 0, 0, 0], ["Br", "8j", 0.1042, 0.2601, 0.7931], ["F", "4i", 0.1413, 0, 0.2794]], "relaxed_in": "r²SCAN+rVV10", "starting_structure": "a calculated one from the Alexandria database"}, "ground_state": {"method": "r²SCAN+rVV10", "program": "dft", "energy_above_hull_meV_per_atom": 54}, "notes_on_the_results": {"notes": ["The lowest orders that were compared lie within 1 meV per magnetic atom of each other, so in this method the crystal would order only below about 10 K, if at all, unless other pairs of spins couple more strongly.", "The magnetic order is undecided, since the lowest states are too close to rank with confidence. One of them has opposed spins and no net moment, and the values are for another.", "This is the lowest state found from six collinear starts. With the full k-points, and relaxed only where that promised a gain, the best other state, in which the share of Pu–Pu pairs that are opposed is all at 5.82 Å and none at 7.09 Å, lies within 0.1 meV per Pu of it. The gap depends on the order: in r²SCAN+rVV10 and on the same k-points, another state, with opposed spins and no net moment, has a gap that is 0.14 eV wider."]}}